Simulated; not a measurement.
{"formula": "Sr2TaVO6", "space_group": "I4/m", "property": "electronic permittivity and Born charges", "method": {"name": "HSE06 perturbation theory, with the ions held, on the structure from r²SCAN+U (U = 1 eV on V), in its magnetic order and averaged over that order's domains", "program": "dft", "known_error": "In our tests of HSE06 on 15 magnetic insulators, beside four in which it gave no value or didn't finish, the electronic permittivity was typically 6% from the measured one, and no crystal's mean error was much over 10%, except in two compounds of Eu, whose values were 20 and 51% too high."}, "notes": ["The indices and the reflectance, at normal incidence, hold well below the gap and above the vibrations, and the polarisability is by Clausius and Mossotti's relation. A single permittivity is a mean over directions, and the single index and the reflectance follow from the mean electronic permittivity. The principal indices are listed lowest first, and the birefringence is their spread.", "Tensors have x along a and y in the plane of a and b, and a Born tensor is that of the atom at its site's listed position, with a row for each direction of the field. An element's sites are numbered in the structure's order.", "The structure's stability wasn't tested in HSE06.", "The values leave out spin–orbit coupling.", "The remaining notes are on the crystal's structure and ground state.", "In our tests on oxides, the gap in r²SCAN with a U missed measured ones by 0.5 eV on average, and was about as often too wide as too narrow.", "r²SCAN+U can choose the wrong magnetic order, or give one to a crystal that really has none.", "With a U, an order of the d orbitals can distort a crystal far more than it really does."], "caution": "Some of these results are doubtful; see the notes after them.", "structure": {"cell": {"a": 5.548, "c": 8.092}, "sites": [["Sr", "4d", 0, 0.5, 0.25], ["Ta", "2a", 0, 0, 0], ["V", "2b", 0, 0, 0.5], ["O", "4e", 0, 0, 0.2447], ["O", "8h", 0.2141, 0.286, 0]], "relaxed_in": "r²SCAN+U (U = 1 eV on V)", "starting_structure": "a calculated one from the Open Quantum Materials Database"}, "values": {"electronic_permittivity": 4.52, "refractive_index": 2.13, "principal_refractive_indices": [2.108, 2.135, 2.135], "birefringence": 0.027, "reflectance_below_the_gap": 0.13, "electronic_polarisability_Å3_per_formula_unit": 16.1, "electronic_permittivity_tensor": [[4.56, 0, 0], [0, 4.56, 0], [0, 0, 4.44]], "born_charges_e": [{"site": "Sr", "mean": 2.55, "tensor": [[2.51, 0.02, 0], [-0.02, 2.51, 0], [0, 0, 2.63]]}, {"site": "Ta", "mean": 7.06, "tensor": [[7.17, 0.34, 0], [-0.34, 7.17, 0], [0, 0, 6.86]]}, {"site": "V", "mean": 4.12, "tensor": [[4.59, -0.25, 0], [0.25, 4.59, 0], [0, 0, 3.19]]}, {"site": "O1", "mean": -2.59, "tensor": [[-1.76, 0, 0], [0, -1.76, 0], [0, 0, -4.25]]}, {"site": "O2", "mean": -2.78, "tensor": [[-3.18, -1.48, 0], [-1.42, -3.45, 0], [0, 0, -1.7]]}]}, "ground_state": {"method": "r²SCAN+U", "program": "dft", "energy_above_hull_meV_per_atom": 0, "magnetic_order": "antiferromagnetic"}, "notes_on_the_results": {"notes": ["Where the gap without exact exchange is narrow or closed, as it is here, HSE06's electronic permittivity can be far off.", "The remaining notes are on the crystal's structure and ground state.", "The crystal's relaxation began in space group C2/m with 10 atoms in the primitive cell, and ended within 0.03 Å of the higher symmetry of space group I4/m.", "Against the structure on which the magnetic orders were first compared, the lowest one's relaxation strains the crystal by up to 1.8% and shifts atoms by up to 0.21 Å."]}, "run_times": {"this_property": ["HSE06 single point (20 atoms, 36 k-points, spin-polarised): 48 min on 16 vCPUs (Intel Xeon).", "HSE06 DFPT permittivity and Born charges with their ground state (20 atoms, 36 k-points, further k-points of its own for the field's response, spin-polarised): 18 min on 32 vCPUs (Intel Xeon).", "Together these used 22 vCPU-hours."]}}